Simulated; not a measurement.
{"formula": "Ag2VF8", "space_group": "C2/m", "property": "phonon spectrum", "method": {"name": "harmonic phonons by finite displacements in r²SCAN+rVV10", "program": "Our DFT code for the forces and phonopy 4.13 for the interpolation, with our own scripts for the force constants and sums", "known_error": "In our tests of r²SCAN, 11 of 136 crystals with a measured structure had an imaginary mode, and in 7 crystals whose lowest mode was at 20i to 73i cm⁻¹, VASP's lay within 9 cm⁻¹ of it."}, "notes": ["The force constants are from frozen waves at 6 distinct wavevectors, on a superlattice that is at least 8 Å across. The softest waves were calculated again with more k-points.", "The electrons are smeared by 0.15 eV, which weakens any anomaly that comes from the Fermi surface.", "The zone's boundary is listed only where a wave doubles the cell.", "The k-points can move a metal's low modes far: in our tests a denser mesh raised one by half in one metal, and made a large imaginary one real in another.", "The spectrum is that of this magnetic state, and weak moments that the real metal lacks could hide an instability.", "The dispersion's lines are in the reciprocal axes of the conventional cell, and run from Γ up to the wave that doubles the primitive cell. A point with * is interpolated, which is least sure for the lowest branches, and can make a real mode imaginary. On a superlattice under 10 Å across, a low mode with * can be off by half or more, as one was in our test of HfVGe.", "A negative frequency is an imaginary one.", "Wavevectors q are in the reciprocal axes of the conventional cell.", "The remaining notes are on the crystal's structure and ground state.", "Without a U, r²SCAN+rVV10 can turn an insulating oxide or halide with moments into a metal.", "r²SCAN+rVV10 can give a metal moments that are too large, or that the real one lacks, and can choose the wrong order."], "caution": "Some of these results are doubtful; see the notes after them.", "values": {"has_imaginary_modes": true, "most_imaginary_frequency_cm-1": -66, "most_imaginary_at": "q = (0, 0, 1/2)", "highest_frequency_cm-1": 690, "optical_frequencies_at_gamma_cm-1": [23, 42, 67, 91, 103, 110, 111, 139, 148, 149, 164, 178, 214, 215, 246, 251, 292, 299, 304, 329, 329, 342, 353, 373, 528, 529, 596, 618, 654, 659], "frequencies_at_zone_boundary_cm-1": {"q = (0, 0, 1/2)": [-66, 25, 47, 70, 75, 82, 89, 104, 116, 127, 143, 146, 149, 159, 165, 173, 178, 188, 215, 235, 248, 304, 316, 319, 329, 336, 341, 516, 539, 615, 626, 650, 690], "q = (1/2, 1/2, 1/2)": [-61, 42, 60, 64, 79, 82, 90, 109, 111, 115, 123, 141, 144, 158, 162, 167, 182, 186, 211, 251, 256, 306, 314, 316, 329, 335, 342, 517, 553, 617, 621, 650, 682], "q = (1, 0, 1/2)": [-60, -9, 39, 72, 84, 85, 89, 106, 113, 123, 138, 144, 151, 155, 160, 173, 178, 185, 230, 240, 249, 307, 316, 319, 328, 335, 336, 528, 556, 615, 615, 647, 680], "q = (1, 0, 0)": [12, 17, 21, 29, 38, 67, 95, 115, 115, 116, 141, 143, 149, 165, 177, 210, 223, 246, 258, 296, 299, 302, 326, 330, 342, 357, 368, 516, 535, 596, 648, 649, 690], "q = (1/2, 1/2, 0)": [22, 28, 62, 67, 68, 69, 74, 82, 90, 119, 129, 141, 154, 168, 172, 201, 212, 250, 265, 294, 303, 303, 328, 331, 339, 361, 365, 520, 534, 599, 628, 653, 680]}, "dispersion_cm-1": {"(ζ, 0, 0)": {"ζ = 0": [0, 0, 0, 23, 42, 67, 91, 103, 110, 111, 139, 148, 149, 164, 178, 214, 215, 246, 251, 292, 299, 304, 329, 329, 342, 353, 373, 528, 529, 596, 618, 654, 659], "ζ = 1/2*": [15, 20, 30, 38, 63, 69, 78, 93, 110, 124, 130, 140, 153, 166, 177, 205, 212, 249, 263, 293, 302, 304, 327, 331, 339, 360, 366, 521, 531, 597, 634, 648, 679], "ζ = 1": [12, 17, 21, 29, 38, 67, 95, 115, 115, 116, 141, 143, 149, 165, 177, 210, 223, 246, 258, 296, 299, 302, 326, 330, 342, 357, 368, 516, 535, 596, 648, 649, 690]}, "(0, ζ, 0)": {"ζ = 0": [0, 0, 0, 23, 42, 67, 91, 103, 110, 111, 139, 148, 149, 164, 178, 214, 215, 246, 251, 292, 299, 304, 329, 329, 342, 353, 373, 528, 529, 596, 618, 654, 659], "ζ = 5/12*": [-12, 15, 21, 64, 65, 72, 78, 86, 111, 114, 138, 148, 155, 156, 177, 206, 222, 245, 256, 293, 301, 303, 329, 330, 341, 355, 372, 520, 532, 601, 628, 656, 669], "ζ = 1/2*": [-11, 14, 23, 66, 68, 75, 79, 83, 111, 115, 138, 147, 155, 156, 177, 205, 223, 244, 256, 294, 302, 302, 328, 330, 341, 355, 371, 518, 533, 601, 631, 656, 673], "ζ = 1": [12, 17, 21, 29, 38, 67, 95, 115, 115, 116, 141, 143, 149, 165, 177, 210, 223, 246, 258, 296, 299, 302, 326, 330, 342, 357, 368, 516, 535, 596, 648, 649, 690]}, "(0, 0, ζ)": {"ζ = 0": [0, 0, 0, 23, 42, 67, 91, 103, 110, 111, 139, 148, 149, 164, 178, 214, 215, 246, 251, 292, 299, 304, 329, 329, 342, 353, 373, 528, 529, 596, 618, 654, 659], "ζ = 1/4*": [-35, 15, 36, 63, 64, 86, 96, 103, 105, 123, 126, 135, 148, 157, 177, 196, 213, 237, 244, 273, 292, 298, 307, 319, 324, 336, 355, 522, 533, 611, 622, 652, 671], "ζ = 1/2": [-66, 25, 47, 70, 75, 82, 89, 104, 116, 127, 143, 146, 149, 159, 165, 173, 178, 188, 215, 235, 248, 304, 316, 319, 329, 336, 341, 516, 539, 615, 626, 650, 690]}}, "density_of_states": {"bin_width_cm-1": 40, "percent_of_modes": [4, 10, 13, 12, 7, 5, 7, 9, 11, 1, 0, 0, 2, 4, 0, 6, 5, 1], "percent_imaginary": 2.9}, "mean_frequency_cm-1": null, "zero_point_energy_meV_per_atom": null, "vibrational_entropy_J_per_K_mol_atoms": null, "isochoric_heat_capacity_J_per_K_mol_atoms": null}, "structure": {"cell": {"a": 9.34, "b": 7.376, "c": 4.392, "beta": 105.76}, "sites": [["Ag", "4i", 0.3576, 0, 0.6768], ["V", "2a", 0, 0, 0], ["F", "4i", 0.1196, 0, 0.7487], ["F", "4i", 0.392, 0, 0.2007], ["F", "8j", 0.1145, 0.1713, 0.2353]], "relaxed_in": "r²SCAN+rVV10", "starting_structure": "a calculated one from the Alexandria database"}, "ground_state": {"method": "r²SCAN+rVV10", "program": "our DFT code", "energy_above_hull_meV_per_atom": 41, "magnetic_order": "ferromagnetic", "kind_of_order_is_decided_in_this_method": false}, "notes_on_the_results": {"notes": ["There are imaginary modes at 3 of the 6 wavevectors that were calculated. The lowest calculated mode is 66i cm⁻¹ at q = (0, 0, 1/2). It has 100% of its kinetic energy on F. F moves furthest. So in r²SCAN the crystal would distort at 0 K, but that functional can invent such a mode in a magnetic metal. In our test it gave a stable ferromagnet (hcp Co) a mode of about 250i cm⁻¹ in two codes, where PBEsol has a real one at 266 cm⁻¹.", "The sums over the modes don't count as values, since they need every mode to be real. With every imaginary mode, which is 2.9% of all, taken as a real one of the same size, the sums over the zone give a mean frequency of 257 cm⁻¹, a zero-point energy of 47.9 meV per atom, and at 298 K an entropy of 29.7 and a heat capacity of 21.2 J/(K·mol of atoms). The lowest gap in the spectrum runs from 373 to 516 cm⁻¹.", "It's calculated as a metal, without LO–TO splitting, so if the real crystal has a gap, the top of each band of modes may be too low.", "The forces are those of its calculated ferromagnetic order at 0 K.", "The remaining notes are on the crystal's structure and ground state.", "The crystal's relaxation moved far from the starting structure.", "The magnetic order is undecided, since the lowest states are too close to rank with confidence."]}, "run_times": {"this_property": ["Our DFT code, r²SCAN+rVV10 single point, 122 runs (spin-polarised): from 12 s (11 atoms, 480 k-points) to 4.8 min (22 atoms, 560 k-points) on 16 vCPUs, summing to 2.9 h.", "phonopy, phonon spectrum and thermal properties from given force constants (11 atoms): 2 s on 4 vCPUs (AMD EPYC).", "phonopy, phonon density of states from given force constants (11 atoms): 2 s on 4 vCPUs (AMD EPYC).", "phonopy, phonon dispersion from given force constants (11 atoms): 2 s on 4 vCPUs (AMD EPYC).", "Together these used 46 vCPU-hours."]}}